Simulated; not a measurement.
{"formula": "CaMg14Hf", "space_group": "P4/mmm", "property": "optical response and colour of a metal", "method": {"name": "r²SCAN", "program": "dft", "known_error": "In our tests on 21 metals, its reflectance near 633 nm missed the measured one by 4 percentage points in the median, but by 19 to 28 in copper, TiN and AuAl₂, and in an earlier test by 38 in VN."}, "notes": ["The spectrum is that of independent particles, without local fields or spin–orbit coupling. The free electrons' damping isn't calculated, but taken as 0.1 eV. The transitions between bands are smeared by 0.1 eV, and their lifetimes, which would smooth peaks and dips, are left out.", "A reflectance is a flat surface's at normal incidence, and the colour is that of its mirror reflection in daylight. They and ε are means over polarisations. The film is free-standing and has that mean ε, and the sunlight is AM1.5G. The sphere is far smaller than the wavelength, and a value for a range is a mean over photon energy.", "The lowest plasmon is taken as the first energy at which ε₁ rises through zero with an ε₂ under 2, or under 5 if that zero is sharp. The strongest peak of energy loss can lie far higher. Over 8 eV ε₁ often grazes zero, so the plasmon can be many eV wide, and another zero could have counted. Its energy hasn't been tested against measurement."], "structure": {"cell": {"a": 6.718, "c": 8.238}, "sites": [["Ca", "1a", 0, 0, 0], ["Mg", "1b", 0, 0, 0.5], ["Mg", "1d", 0.5, 0.5, 0.5], ["Mg", "2e", 0, 0.5, 0.5], ["Mg", "2f", 0, 0.5, 0], ["Mg", "8r", 0.2615, 0.2615, 0.2581], ["Hf", "1c", 0.5, 0.5, 0]], "relaxed_in": "r²SCAN", "starting_structure": "a calculated one from the Alexandria database"}, "values": {"unscreened_plasma_energy_of_free_electrons_eV": 4.14, "polarisation_of_plasmon_and_onset": "none, as they are those of the mean ε", "lowest_plasmon_eV": 11.11, "interband_onset_eV": null, "reflectance_percent": {"450 nm": 78, "550 nm": 77, "633 nm": 77, "650 nm": 78}, "permittivity_at_633_nm": {"ε1": -22, "ε2": 19}, "interband_ε2": {"0.5 eV": 115, "0.75 eV": 85, "1 eV": 65, "1.25 eV": 45, "1.5 eV": 36, "2 eV": 18, "3 eV": 6.3, "5 eV": 1.4}, "plasmonic_quality_−ε1/ε2_at_633_nm": 1.1, "colour_CIELAB": {"L*": 90, "a*": 1, "b*": -1, "C*": 1}, "sunlight_absorbed_by_an_opaque_piece_percent": 22, "daylight_through_a_10_nm_film_percent": 21, "width_of_hyperbolic_range_eV": 0.0, "absorption_of_a_small_sphere_in_water_um2_per_um3": {"400 to 700 nm": 11, "700 to 1350 nm": 2.6}, "mean_interband_ε2_from_800_to_2500_nm": 66}, "ground_state": {"method": "r²SCAN", "program": "dft", "energy_above_hull_meV_per_atom": 72, "magnetic_order": "none"}, "notes_on_the_results": {"notes": ["The free electrons' plasma energy is 4.14 eV (4.2 across c and 4.1 along c). With the transitions between bands, the lowest plasmon lies at 11.11 eV, where the mean ε₁ rises through zero and ε₂, with the free electrons' part, is 0.12.", "The mean ε₂ of the transitions between bands is already over 1 at 0.3 eV, the lowest energy that is looked at, so no onset is given. A clear window, in which it stays under 1 just above the plasmon, is looked for only where the plasmon lies under 5 eV.", "At 633 nm, depending on the polarisation, it reflects 76% across c and 80% along c, a contrast of 4 points.", "The absorption of a small sphere of it in water has no strong, clear peak between 0.5 and 5 eV, but rises to 321 μm² per μm³ by 5 eV. The sphere's plasmon needs ε₁ near −3.5 and a small ε₂."]}, "run_times": {"this_property": ["r²SCAN single point with independent-particle optics (16 atoms, 192 k-points, 48-point k-mesh for the optics, 204 bands, k·p interpolation between the k-points): 2.4 min on 4 vCPUs (AMD EPYC)."]}}